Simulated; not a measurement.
{"formula": "Ca2MoO5", "space_group": "C2", "property": "refractive index and optical absorption", "method": {"name": "r²SCAN by independent particles, moved to HSE06's gap, without excitons, local fields, phonons or spin–orbit coupling", "program": "dft", "known_error": "In our tests on 54 crystals with direct gaps over 1.2 eV, it missed the refractive index measured below the gap by 3% on average, while Abbe numbers were about a quarter too high, and absorption near the edge was often only half the measured."}, "notes": ["The onsets share the error of HSE06's gap. In our tests on 35 oxides of early transition metals to which it gave over 4 eV, HSE06's gap was always wider than the measured one, mostly an edge of absorption, by 1.0 eV on average.", "Coordinates of k are in the reciprocal axes of the conventional cell.", "The remaining notes are on the crystal's structure and ground state.", "In a wide-gap oxide of Ti, V, Nb, Ta, Mo or W, the gap in r²SCAN is typically 0 to 15% below the measured edge of absorption, by our tests."], "structure": {"cell": {"a": 10.414, "b": 4.339, "c": 6.45, "beta": 124.41}, "sites": [["Ca", "4c", 0.1963, 0, 0.7431], ["Mo", "2a", 0, 0.0648, 0], ["O", "2a", 0, 0.4727, 0], ["O", "4c", 0.0454, 0.9758, 0.318], ["O", "4c", 0.2134, 0.9985, 0.1276]], "relaxed_in": "r²SCAN", "starting_structure": "a calculated one from the Alexandria database"}, "values": {"refractive_index_at_long_wavelengths": 1.96, "electronic_permittivity": 3.84, "refractive_index_at_589_nm": 2.01, "refractive_index_at_589_nm_by_polarisation": {"along b": 1.92, "nearly perpendicular to the bc plane": 2.03, "at 3° from c": 2.09}, "birefringence_at_long_wavelengths": 0.141, "birefringence_at_589_nm": 0.164, "abbe_number": 24, "onset_of_direct_absorption_at_1_per_μm_eV": 4.54, "onset_above_band_gap_eV": 0.13, "onset_of_direct_absorption_at_10_per_μm_eV": 4.91, "direct_absorption_at_589_nm_per_μm": 0, "efficiency_of_an_ideal_solar_cell_0.5_μm_thick_by_direct_absorption_percent": 0.0}, "ground_state": {"method": "r²SCAN", "program": "dft", "energy_above_hull_meV_per_atom": 71, "magnetic_order": "none"}, "notes_on_the_results": {"notes": ["Every transition is moved up by 1.10 eV, which makes the least direct gap 4.49 eV, as in HSE06. The band gap in HSE06 is 4.41 eV, and without phonons nothing is absorbed between the two.", "The transition across r²SCAN's least direct gap, at the zone-boundary point k = (1, 0, −0.5), is forbidden or nearly so: its Kane energy 2|p|²/m is under 0.01 eV. The first transition at that point whose mean Kane energy is 1 eV or more lies 0.87 eV higher.", "Some polarisation reaches 1 per μm at 4.52 eV, and at 4.80 eV all of them do, a spread of 0.28 eV. The first polarisation lies at 7° from a and the last along b, 90° apart.", "Up to 11 eV, the mean ε₂, smoothed, has peaks of 5.5 at 5.3 eV, 7.1 at 5.9 eV and 4.4 at 8.8 eV."]}, "run_times": {"this_property": ["HSE06 single point with band energies (8 atoms, 45 k-points, bands at 11 k-points): 13 s on 16 vCPUs (AMD EPYC).", "r²SCAN single point with independent-particle optics, 2 runs (8 atoms, 160 k-points): 12 s (1 k-point for the optics, 29 empty bands) and 4.2 min (41 empty bands) on 4 vCPUs (AMD EPYC).", "Together these used 21 vCPU-minutes."]}}